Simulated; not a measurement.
{"film": "Ru", "face": "Ru(10-15)", "precursor": "Ru(dmbd)(CO)3", "co_reactants": ["CH3OH"], "abbreviations": {"dmbd": "2,3-dimethylbutadiene, C6H10"}, "about": "A calculated cycle of thermal atomic layer deposition (ALD), in growth on one face of the film itself, so it says nothing of nucleation on another material. Its values are calculated, and use a measurement only where they say so. The precursor and the process may never have been tried, and volatility wasn't calculated. * marks an adsorbed species, (g) a gas and (s) a solid. Formulas show which atoms are joined, and no multiple bonds.", "caveat": "In rev-vdW-DF2's tests of this slab with Cl, CO and an adatom, a finer k-mesh than the energies' moved an energy of adsorption by up to 0.01 eV (0.6%), a wider cell (where the site was the same) by 0.01 eV (0.6%), and more held layers by 0.13 eV (7.0%), where the percentages are of those energies' mean size.", "series": ["Thermal ALD on Ru(10-15) with CH3OH, in which the metal's precursor changes", "Thermal ALD on Ru(10-15) from Ru(dmbd)(CO)3, in which the co-reactant changes", "Thermal ALD from Ru(dmbd)(CO)3 and CH3OH, in which the film or its face changes"], "conditions": "Ru(dmbd)(CO)3 at 10 Pa for 2 s, then CH3OH at 100 Pa for 10 s, each followed by 5 s in vacuum.", "method": {"slab": "The slab was cut from the crystal at rev-vdW-DF2's lattice (a = 2.711, c = 4.276 Å), and is 7.2 Å thick, with its lowest 50% of atoms held. It has narrow (0001) terraces, between steps of both close-packed sorts.", "dft": "Plane-wave PAW DFT in our DFT code. Each adsorbed fragment and each step was calculated alone on a slab about 11 to 14 Å wide. Learned potentials proposed poses and paths, and rev-vdW-DF2 gave the structures and the adsorbates' harmonic vibrations. r²SCAN+rVV10, optB88-vdW and RPBE are single points on those. optB88-vdW is close kin to rev-vdW-DF2, so their agreement shows little. RPBE has no dispersion, and can leave a molecule unbound on those structures, which acts as a false barrier to its landing, so its kinetics means little for bulky precursors.", "network": "The steps were listed by rule: the loss of each ligand, the scissions of small fragments, chosen transfers of H and of ligands, and the ways to volatile products. A step outside that list may be faster. A metal complex or silane that any of our cycles doses is taken only in the pose in which it lands, even where a step makes it on the face. Some have a form that is lower by 0.2 to about 2 eV, so such a step can be far too slow. A larger ligand breaks down only by the one or two routes that a rough search with the learned potential PET-MAD found easiest, and takes H in one order. That choice matters: for one Ru precursor, adding other cycles' carbon fragments cut the growth 7 to 600 times, and the precursor's own deposition thousands of times.", "rates": "Harmonic transition-state theory, on the adsorbates' own modes less a saddle's lowest, with those under 50 cm⁻¹ raised to that, and ideal gases with their full entropy. There's no tunnelling, and equivalent paths count once. Diffusion and a molecule's landing in its adsorbed state are assumed to have no barrier. An atom joins or leaves a solid, with no barrier, as a bare adatom. On a flat face a lone one usually lies well above the solid, so the last ligand may leave more easily at a real step or island. A metal atom can also do so with one of the face's O, as at a kink, and in a further run with one halogen. Either can give etching, which may or may not be real. Where DFT's layers of a compound film's own elements, or of Al or Zn, gather into islands, atoms also pass straight between those and the solids, which can speed etching as well as growth, though a step's values are a lone adatom's. Other atoms first have to leave theirs.", "simulation": "Our own mean-field rate equations, with 15 sites a nm² and nothing fitted to measurements, ran from the clean face for up to 100 cycles. Residues can go on building up for thousands, so even a growth that isn't marked as still changing may later fall, or stop. By-products never return, one with a metal, Si or B but no C or H leaves no faster than its vapour pressure in that functional allows (where it isn't also a reactant, and the calculated solids and 100 Pa of O2 can make it up; RPBE's is often many powers of ten above the others', and can give false etching), and the face keeps its structure. In a cycle, residues stay on top and block the face, and a solid that their chemical potentials favour is only noted. The precursor was also run by itself, on the steps that all its cycles on this face share, and once more with its metal's carbides, nitrides, oxides and phosphides free to grow and one atomic layer of the film within reach. Any carbon of its own can also become graphite, with no barrier, in a third such run, and in no other. In those three its own O, and its N except on a nitride, are crowded as its other fragments are. No other solid has a surface of its own, so the model can miss the growth of an oxide that ends a real window. The cycles ended sooner only where they repeated exactly, or were very slow to integrate. Any others are marked as still changing if their deposit varied by over 5% plus 0.005 atoms a nm² in the last 30, unless they swing. A swing's mean can depend on the time steps. Bare foreign adatoms that are under 1e-20 a site name no solid, unless the face also holds islands of them, or bare carbon chains.", "crowding": "A fragment's binding weakens as in DFT's layers of it, or of one with the same two or more atoms other than H, and steeply beyond the densest, which a small cell can make too sharp for a large ligand. Any other, and NH3, is raised by the layer's spreading pressure times its van der Waals footprint, and if it's volatile by at most its binding. Any attraction in DFT's layers is left out, unless single atoms gather into islands. A gas with a calculated vapour pressure counts as volatile above 1e-4 Pa, a sharp switch that can itself start or stop the growth. Only this cycle's own layers lend their curves, so another cycle on this face may crowd the same fragment differently. A molecule that may lie on top of the layer takes almost no room, so one that evaporates slowly can pile up past a layer. A metal complex's saddle is raised as its reactants are, and any other by the mean of its two sides. There are no hydrogen bonds between unlike species, so NH3 and H2O are hindered too much. In 5678 of our rev-vdW-DF2 calculations of a fragment or a saddle in a layer of another, made after this rule was chosen, the mean rise was 0.52 eV, and 0.80 eV by this rule, whose mean error was 0.50 eV (77% of the rises' mean size). 40% of those layers were of O, CO, Cl or F, and 75% on pure metals. A full layer can jam, since a step's products need their whole size in it, which can give a false lack of growth. Growth can be very sensitive to those sizes: making one residue 7% smaller cut one cycle's a hundredfold, and giving fragments that differ only in H their own sizes, in place of one, moved some onsets by over 200 K, in several functionals alike. The model also assumes that H crowds only H, that bare metal atoms crowd only each other, that a co-reactant's own O, N, halogen, Si, B, Al or Zn species crowd only each other (but for O beside a halide or oxide precursor), and that all the rest crowd each other. In DFT's layers those groups do crowd each other. The assumption stands in for a real layer's defects and for reactions on top of it, so the groups' amounts can add up to more than a real face holds. One further run has a single group. Where a layer was calculated in two cells, and its lone fragment binds more strongly in the wider one than in the narrower, that gain is left out, as is any smaller repulsion."}, "checks_against_measurements": ["This model missed our pass mark against published processes (70% of each outcome right, and temperatures within 50 K, better than guessing their median and 75% in order). So did an earlier version, whose cases guided its changes. It ran at its own doses, on flat faces, and is fitted to no case, but wasn't built blind to any. Growth counted, self-limited or not, at any temperature that the paper tried, unless one foreign solid stayed favoured. The figures are rev-vdW-DF2's. Its new cases are too few for a pass. Of 6 processes that grew the metal, it grew it in 3, but all of those are just old cases with one more dose. In 6 that grew an oxide or a nitride, it grew no metal, but nothing else either. For 7 precursors, its temperatures of decomposition were a mean 219 K from the published ones (42% of the absolute temperature; +162 K with its sign), or 120 K (23%; +40 K) if their carbon can become graphite, against 85 K for guessing their median. Many of the published ones are only upper bounds, and one is disputed. On the old cases, which are no test of the changes, it grew the metal in 19 of the 24 that did (RPBE in 4, and rev-vdW-DF2 in 2 if every adsorbate crowds every other), and wrongly in 3 of the 11 that didn't. It was off by 78 K (16%; +58 K) in 18 lowest reported temperatures of growth, against 47 K for guessing, and by 267 K (50%; +255 K) in 8 of decomposition, or 126 K (24%; +37 K) with graphite, against 86 K. Temperatures outside 50 to 650 °C count as those ends, and without graphite 9 of the 15 precursors didn't decompose below 650 °C. Most of the processes that grew the metal burn the ligands of Ru, Rh or Ir, and none confirms the model's growth from a chloride, or of a silicide or an aluminide.", "Against the tabulated enthalpies of 26 whole reactions of 12 precursors (halides, carbonyls and RuO₄), for each molecule of precursor, the mean absolute error was 1.57 eV (47% of the mean size) in rev-vdW-DF2, 1.59 (47%) in r²SCAN+rVV10, 1.94 (57%) in optB88-vdW and 1.76 (52%) in RPBE. Every one was too far uphill in every method, so the methods' spread doesn't show this error. VASP repeated three of them in all but RPBE, and was a further 0.05 to 0.36 eV uphill (2% to 13% of the error). In rev-vdW-DF2, 93 differences between them of over 0.3 eV (5.1 on average) were 15% off, and 95% had the right sign. So rev-vdW-DF2 missed our pass mark (0.5 eV and 15%). For 3 that burn two precursors' ligands, the mean absolute error was 5.53 eV (8.9% of the mean size) in rev-vdW-DF2, 4.46 (7.1%) in r²SCAN+rVV10, 5.67 (9.1%) in optB88-vdW and 4.88 (7.8%) in RPBE. So rev-vdW-DF2 missed our pass mark (the same).", "Against 15 barriers of small molecules on Ru, Rh, Ir and NiAl, derived from measurements (three are those of functionals that match molecular beams, one of them RPBE), the mean absolute error was 0.41 eV (46% of the mean size) in rev-vdW-DF2, 0.50 (55%) in r²SCAN+rVV10, 0.35 (39%) in optB88-vdW and 0.16 (18%) in RPBE. On average rev-vdW-DF2 put the 7 from the gas 0.56 eV (77%) too low, the 5 splittings on the surface 0.29 eV (31%) too low and the 3 recombinations 0.28 eV (22%) too high. In rev-vdW-DF2, 29 differences between them of over 0.2 eV (0.87 on average) were 58% off, and 86% had the right sign. So rev-vdW-DF2 missed our pass mark (0.2 eV and 25%, with differences under 50% off and 85% right in sign). RPBE met it. Trends between faces are barely tested. No measured case had a halogen, a precursor or a large ligand, or was on Mo or a silicide.", "Against 9 binding energies of H, O and small molecules on Ru, Rh and Ir, derived from measurements, the mean absolute error was 0.33 eV (29% of the mean size) in rev-vdW-DF2, 0.49 (43%) in r²SCAN+rVV10, 0.33 (29%) in optB88-vdW and 0.29 (25%) in RPBE. In rev-vdW-DF2, all of them were too strong. RPBE's error is mostly that of NH₃ and two alkanes, which it binds too weakly or not at all. In rev-vdW-DF2, 7 differences between them of over 0.2 eV (0.61 on average) were 25% off, and 100% had the right sign. So rev-vdW-DF2 missed our pass mark (0.2 eV and 25%, with differences under 50% off and 85% right in sign). Trends between faces are barely tested. No measured case had a halogen, a precursor or a large ligand, or was on Mo or a compound."], "this_network": {"fragments": 68, "steps": {"with a saddle": 94, "with no saddle on their lowest proposed path": 2, "with an estimated top": 1}, "layers": 11}, "how_steps_are_given": "Each functional's list is the reaction energy and the barrier (electronic, in eV), and log10 of the rate constant per second at 200, 300 and 400 °C. All are for the bare face, and count from reactants that lie apart, so crowding changes them. A rate is the constant times each reactant's coverage, and a landing's is for one site at its dose's pressure. The bonds and the prefactor are rev-vdW-DF2's, and the prefactor goes with the electronic barrier at 300 °C. The lists of fastest steps rank only scissions, chosen transfers and desorption, and not additions or most other reverse steps, which may be faster.", "cycle": {"simulation": "rev-vdW-DF2's at 400 °C", "outcome": "no growth of Ru, with solid C favoured", "route": "A closed route for one unit of film, which doesn't run at any useful rate. It's pieced together from the commonest steps in any of that simulation's cycles, with a preference for taking up a co-reactant and for ordinary by-products.", "net": {"reaction": "Ru(dmbd)(CO)3(g) + 3 CH3OH(g) → Ru(s) + dmbd(g) + 3/2 CO2(g) + 3 HCHO(g) + 3/2 CH4(g)", "electronic energy, and free energy at 200, 300 and 400 °C with each gas at 1 bar, in eV": {"rev-vdW-DF2": [1.07, -1.11, -1.49, -1.87], "r²SCAN+rVV10": [1.35, -0.83, -1.21, -1.59], "optB88-vdW": [1.03, -1.15, -1.53, -1.91], "RPBE": [0.59, -1.59, -1.97, -2.34]}, "agreement": "The functionals agree on the sign at 300 °C, where they differ by up to 0.76 eV, or 49% of its mean size.", "by_other_methods": {"about": "Enthalpy at 298 K, partly from measurement. The gases and the solid's free atoms are in each method, in Gaussians, with rev-vdW-DF2's vibrations. The atoms condense by their elements' measured enthalpies of sublimation (CRC Handbook, 2000), and a compound forms from its elements in rev-vdW-DF2. It has no spin–orbit coupling, whose lowering of a heavy atom would put deposition further downhill. No rate or simulation uses it. Against the tabulated enthalpies of 12 reductions of gaseous halides and oxides by H₂, the mean absolute error was 0.46 eV (20% of the mean size) in ωB97M-V, 0.55 (23%) in ωB97M(2) and 0.35 (15%) in CCSD(T). So ωB97M-V missed our pass mark (0.5 eV and 15%). On the 26 reactions by which the slabs' methods were checked, the mean absolute error was 0.72 eV (21% of the mean size) in ωB97M-V, 0.85 (25%) in ωB97M(2) and 0.32 (9.4%) in CCSD(T). On the 3 that burn ligands, the mean absolute error was 1.68 eV (2.7% of the mean size) in ωB97M-V, 1.68 (2.7%) in ωB97M(2) and 0.32 (2.1%) in CCSD(T) (on the 1 that gave a value). No scored case had Rh or Ir.", "enthalpy_at_25_°C_eV": {"CCSD(T)": 1.0, "ωB97M-V": 0.44, "ωB97M(2)": 1.34}}}, "doses": [{"dose": "Ru(dmbd)(CO)3", "sum": "Ru(dmbd)(CO)3(g) + 6 H* → Ru(s) + dmbd(g) + 3/2 CO2(g) + 3/2 CH4(g)", "steps": [{"step": "Ru(dmbd)(CO)3(g) → Ru(dmbd)(CO)3*", "rev-vdW-DF2": [-4.85, 0.0, 3.7, 3.7, 3.6], "r²SCAN+rVV10": [-5.6, 0.0, 3.7, 3.7, 3.6], "optB88-vdW": [-4.67, 0.0, 3.7, 3.7, 3.6], "RPBE": [-1.89, 0.0, 3.7, 3.7, 3.6]}, {"step": "Ru(dmbd)(CO)3* → Ru(CO)3* + dmbd*", "note": "Its top is the highest of several saddles.", "rev-vdW-DF2": [-0.94, 0.56, 7.8, 8.8, 9.5], "r²SCAN+rVV10": [-0.98, 0.55, 8.0, 9.0, 9.7], "optB88-vdW": [-0.98, 0.58, 7.6, 8.6, 9.4], "RPBE": [-1.39, 0.59, 7.5, 8.6, 9.3], "bonds_at_the_saddle": "Ru–C 2.65 Å", "log10_prefactor": 13.8}, {"step": "dmbd* → dmbd(g)", "rev-vdW-DF2": [3.17, 3.17, -15.5, -9.7, -5.7], "r²SCAN+rVV10": [3.59, 3.59, -20.0, -13.4, -8.8], "optB88-vdW": [3.1, 3.1, -14.8, -9.1, -5.1], "RPBE": [1.66, 1.66, 0.5, 3.5, 5.6], "log10_prefactor": 18.2}, {"step": "Ru(CO)3* → Ru(CO)2* + CO*", "rev-vdW-DF2": [-0.32, 0.03, 12.9, 13.0, 13.0], "r²SCAN+rVV10": [-0.32, 0.05, 12.7, 12.8, 12.9], "optB88-vdW": [-0.2, 0.03, 13.0, 13.0, 13.1], "RPBE": [-0.12, 0.01, 13.0, 13.1, 13.1], "bonds_at_the_saddle": "Ru–C 2.19 Å", "log10_prefactor": 13.3}, {"step": "Ru(CO)2* → Ru(CO)* + CO*", "rev-vdW-DF2": [-0.23, 0.05, 11.8, 12.0, 12.0], "r²SCAN+rVV10": [-0.3, 0.03, 12.1, 12.2, 12.2], "optB88-vdW": [-0.16, 0.02, 12.1, 12.2, 12.2], "RPBE": [0.05, 0.05, 11.8, 11.9, 12.0], "bonds_at_the_saddle": "Ru–C 2.24 Å", "log10_prefactor": 12.4}, {"step": "Ru(CO)* → Ru* + CO*", "rev-vdW-DF2": [-0.05, 0.19, 10.5, 10.8, 11.1], "r²SCAN+rVV10": [-0.1, 0.19, 10.5, 10.8, 11.1], "optB88-vdW": [-0.01, 0.19, 10.5, 10.9, 11.1], "RPBE": [0.27, 0.27, 9.6, 10.1, 10.5], "bonds_at_the_saddle": "Ru–O 2.94 Å", "log10_prefactor": 12.5}, {"step": "CO* → C* + O*", "times": "3/2", "rev-vdW-DF2": [-0.33, 0.89, 3.5, 5.1, 6.2], "r²SCAN+rVV10": [-0.4, 0.94, 3.0, 4.7, 5.9], "optB88-vdW": [-0.28, 0.9, 3.3, 5.0, 6.1], "RPBE": [-0.35, 0.93, 3.1, 4.8, 6.0], "bonds_at_the_saddle": "C–O 1.93 Å", "log10_prefactor": 13.0}, {"step": "CO* + O* → CO2*", "times": "3/2", "rev-vdW-DF2": [0.99, 1.53, -3.2, -0.3, 1.6], "r²SCAN+rVV10": [1.0, 1.62, -4.2, -1.2, 0.9], "optB88-vdW": [0.97, 1.52, -3.1, -0.3, 1.7], "RPBE": [0.99, 1.55, -3.4, -0.5, 1.5], "bonds_at_the_saddle": "O–C 1.83 Å", "log10_prefactor": 13.1}, {"step": "CO2* → CO2(g)", "times": "3/2", "rev-vdW-DF2": [1.19, 1.19, 3.8, 6.0, 7.5], "r²SCAN+rVV10": [1.48, 1.48, 0.7, 3.4, 5.3], "optB88-vdW": [1.13, 1.13, 4.4, 6.5, 7.9], "RPBE": [0.19, 0.19, 13.0, 13.1, 13.1], "log10_prefactor": 16.4}, {"step": "C* + H* → CH*", "times": "3/2", "rev-vdW-DF2": [0.01, 0.88, 3.9, 5.5, 6.6], "r²SCAN+rVV10": [0.07, 0.95, 3.2, 4.9, 6.1], "optB88-vdW": [-0.03, 0.91, 3.6, 5.3, 6.5], "RPBE": [-0.01, 0.91, 3.6, 5.3, 6.4], "bonds_at_the_saddle": "C–H 1.57 Å", "log10_prefactor": 13.2}, {"step": "CH* + H* → CH2*", "times": "3/2", "rev-vdW-DF2": [0.59, 0.91, 3.3, 5.0, 6.2], "r²SCAN+rVV10": [0.65, 0.99, 2.4, 4.3, 5.6], "optB88-vdW": [0.56, 0.86, 3.8, 5.4, 6.5], "RPBE": [0.5, 0.8, 4.4, 5.9, 7.0], "bonds_at_the_saddle": "C–H 1.52 Å", "log10_prefactor": 13.0}, {"step": "CH2* + H* → CH3*", "times": "3/2", "rev-vdW-DF2": [0.12, 0.69, 5.4, 6.8, 7.8], "r²SCAN+rVV10": [0.19, 0.77, 4.6, 6.1, 7.2], "optB88-vdW": [0.0, 0.61, 6.3, 7.5, 8.4], "RPBE": [-0.06, 0.57, 6.7, 7.9, 8.7], "bonds_at_the_saddle": "C–H 1.63 Å", "log10_prefactor": 12.9}, {"step": "CH3* + H* → CH4*", "times": "3/2", "rev-vdW-DF2": [0.51, 1.01, 2.4, 4.3, 5.7], "r²SCAN+rVV10": [0.58, 1.11, 1.4, 3.5, 5.0], "optB88-vdW": [0.44, 1.01, 2.4, 4.3, 5.6], "RPBE": [0.36, 1.02, 2.3, 4.3, 5.6], "bonds_at_the_saddle": "C–H 1.51 Å", "log10_prefactor": 13.2}, {"step": "CH4* → CH4(g)", "times": "3/2", "rev-vdW-DF2": [0.3, 0.3, 10.8, 11.3, 11.5], "r²SCAN+rVV10": [0.43, 0.43, 9.4, 10.1, 10.5], "optB88-vdW": [0.31, 0.31, 10.8, 11.2, 11.5], "RPBE": [-0.09, 0.0, 13.0, 13.1, 13.1], "log10_prefactor": 13.9}, {"step": "Ru* → Ru(s)", "reaction_energy_eV": {"rev-vdW-DF2": -0.42, "r²SCAN+rVV10": -0.42, "optB88-vdW": -0.39, "RPBE": -0.36}}]}, {"dose": "CH3OH", "sum": "3 CH3OH(g) → 3 HCHO(g) + 6 H*", "steps": [{"step": "CH3OH(g) → CH3OH*", "times": "3", "rev-vdW-DF2": [-1.02, 0.0, 5.2, 5.1, 5.1], "r²SCAN+rVV10": [-1.19, 0.0, 5.2, 5.1, 5.1], "optB88-vdW": [-1.04, 0.0, 5.2, 5.1, 5.1], "RPBE": [-0.41, 0.0, 5.2, 5.1, 4.9]}, {"step": "CH3OH* → CH3O* + H*", "times": "3", "rev-vdW-DF2": [-0.82, 0.4, 10.6, 11.0, 11.3], "r²SCAN+rVV10": [-0.89, 0.45, 10.1, 10.6, 10.9], "optB88-vdW": [-0.83, 0.46, 10.0, 10.5, 10.9], "RPBE": [-0.75, 0.58, 8.8, 9.5, 10.0], "bonds_at_the_saddle": "O–H 1.34 Å", "log10_prefactor": 14.6}, {"step": "CH3O* → HCHO* + H*", "times": "3", "rev-vdW-DF2": [-0.09, 0.55, 8.2, 8.9, 9.4], "r²SCAN+rVV10": [-0.16, 0.52, 8.6, 9.2, 9.7], "optB88-vdW": [-0.02, 0.67, 6.9, 7.9, 8.5], "RPBE": [-0.01, 0.69, 6.8, 7.7, 8.4], "bonds_at_the_saddle": "C–H 1.50 Å", "log10_prefactor": 13.8}, {"step": "HCHO* → HCHO(g)", "times": "3", "rev-vdW-DF2": [1.82, 1.82, -2.0, 1.2, 3.4], "r²SCAN+rVV10": [2.06, 2.06, -4.6, -0.9, 1.6], "optB88-vdW": [1.79, 1.79, -1.7, 1.4, 3.6], "RPBE": [1.2, 1.2, 4.5, 6.6, 8.1], "log10_prefactor": 17.2}]}]}, "competing_reactions": {"fastest_steps_of_each_reactant_and_ligand": {"Ru(dmbd)(CO)3*": [{"step": "Ru(dmbd)(CO)3* → Ru(dmbd)(CO)2* + CO*", "rev-vdW-DF2": [-1.1, 0.03, 12.4, 12.3, 12.3], "r²SCAN+rVV10": [-1.21, 0.0, 13.0, 12.9, 12.8], "optB88-vdW": [-1.04, 0.09, 11.7, 11.7, 11.8], "RPBE": [-1.01, 0.25, 10.0, 10.4, 10.6], "bonds_at_the_saddle": "Ru–O 2.57 Å", "log10_prefactor": 12.6}, {"step": "Ru(dmbd)(CO)3* → Ru(CH3C(CH2)C(CH2)CH2)(CO)3* + H*", "rev-vdW-DF2": [-0.22, 0.42, 9.3, 9.9, 10.3], "r²SCAN+rVV10": [-0.27, 0.39, 9.6, 10.1, 10.4], "optB88-vdW": [-0.06, 0.55, 7.9, 8.7, 9.2], "RPBE": [0.19, 0.64, 6.9, 7.9, 8.6], "bonds_at_the_saddle": "C–H 1.47 Å", "log10_prefactor": 13.5}, {"step": "Ru(dmbd)(CO)3* → Ru(CH3C(CH)C(CH2)CH3)(CO)3* + H*", "rev-vdW-DF2": [-0.71, 0.59, 8.2, 9.1, 9.8], "r²SCAN+rVV10": [-0.71, 0.62, 8.0, 8.9, 9.6], "optB88-vdW": [-0.64, 0.63, 7.9, 8.8, 9.5], "RPBE": [-0.88, 0.6, 8.2, 9.1, 9.7], "bonds_at_the_saddle": "C–H 1.69 Å", "log10_prefactor": 14.4}, {"step": "Ru(dmbd)(CO)3* → Ru(dmbd)(CO)3(g)", "rev-vdW-DF2": [4.85, 4.85, -32.1, -23.0, -16.7], "r²SCAN+rVV10": [5.6, 5.6, -40.0, -29.6, -22.3], "optB88-vdW": [4.67, 4.67, -30.2, -21.5, -15.4], "RPBE": [1.89, 1.89, -0.5, 3.0, 5.5], "log10_prefactor": 19.6}], "CH3OH*": [{"step": "CH3OH* → CH3O* + H*", "values": "as above"}, {"step": "CH3OH* → CH2OH* + H*", "rev-vdW-DF2": [-0.44, 0.41, 9.1, 9.5, 9.9], "r²SCAN+rVV10": [-0.52, 0.39, 9.3, 9.7, 10.0], "optB88-vdW": [-0.37, 0.52, 7.8, 8.5, 9.0], "RPBE": [-0.26, 0.63, 6.7, 7.5, 8.2], "bonds_at_the_saddle": "C–H 1.45 Å", "log10_prefactor": 13.1}, {"step": "CH3OH* → CH3OH(g)", "rev-vdW-DF2": [1.02, 1.02, 5.9, 7.6, 8.8], "r²SCAN+rVV10": [1.19, 1.19, 4.0, 6.1, 7.5], "optB88-vdW": [1.04, 1.04, 5.7, 7.4, 8.6], "RPBE": [0.41, 0.41, 12.4, 13.0, 13.1], "log10_prefactor": 16.6}], "dmbd*": [{"step": "dmbd* → CH3C(CH2)C(CH2)CH2* + H*", "rev-vdW-DF2": [-0.21, 0.55, 8.1, 8.9, 9.5], "r²SCAN+rVV10": [-0.3, 0.54, 8.2, 9.0, 9.5], "optB88-vdW": [-0.1, 0.65, 7.1, 8.0, 8.7], "RPBE": [0.02, 0.72, 6.3, 7.4, 8.2], "bonds_at_the_saddle": "C–H 1.47 Å", "log10_prefactor": 13.7}, {"step": "dmbd* → CH3C(CH)C(CH2)CH3* + H*", "rev-vdW-DF2": [0.17, 0.86, 5.5, 6.8, 7.8], "r²SCAN+rVV10": [0.1, 0.91, 4.9, 6.4, 7.4], "optB88-vdW": [0.36, 0.9, 5.0, 6.4, 7.5], "RPBE": [0.52, 0.88, 5.3, 6.7, 7.7], "bonds_at_the_saddle": "C–H 1.75 Å", "log10_prefactor": 14.4}, {"step": "dmbd* → dmbd(g)", "values": "as above"}], "CO*": [{"step": "CO* → C* + O*", "values": "as above"}, {"step": "CO* → CO(g)", "rev-vdW-DF2": [2.17, 2.17, -6.0, -2.1, 0.7], "r²SCAN+rVV10": [2.4, 2.4, -8.5, -4.1, -1.1], "optB88-vdW": [2.03, 2.03, -4.6, -0.9, 1.7], "RPBE": [1.42, 1.42, 2.0, 4.5, 6.3], "log10_prefactor": 17.0}]}, "the_precursor_alone": {"about": "One dose and purge of the precursor on the clean face at 400 °C, in rev-vdW-DF2's simulation.", "gases_given_off_less_taken_up_per_nm2": {"H2(g)": 15, "CO(g)": 9.8, "Ru(dmbd)(CO)3(g)": -3.3, "dmbd(g)": 0.33, "CO2(g)": 0.026}, "left_on_each_nm2": {"C2*": 8.9}, "one_of_its_routes": "Ru(dmbd)(CO)3(g) → Ru(s) + 3 CO(g) + 5 H2(g) + 3 C2*", "steps": [{"step": "Ru(dmbd)(CO)3(g) → Ru(dmbd)(CO)3*", "values": "as above"}, {"step": "Ru(dmbd)(CO)3* → Ru(dmbd)(CO)2* + CO*", "values": "as above"}, {"step": "Ru(dmbd)(CO)2* → Ru(dmbd)(CO)* + CO*", "note": "Its lowest proposed path had no saddle. Any further barrier is the height of a pose on that path over the lowest one.", "rev-vdW-DF2": [-0.12, 0.0, 12.9, 12.9, 12.9], "r²SCAN+rVV10": [-0.16, 0.04, 12.4, 12.5, 12.6], "optB88-vdW": [-0.01, 0.0, 12.3, 12.3, 12.4], "RPBE": [0.04, 0.04, 11.8, 11.9, 12.0], "log10_prefactor": 12.9}, {"step": "Ru(dmbd)(CO)* → Ru(dmbd)* + CO*", "rev-vdW-DF2": [-0.14, 0.27, 10.6, 11.1, 11.5], "r²SCAN+rVV10": [-0.17, 0.29, 10.4, 11.0, 11.4], "optB88-vdW": [-0.08, 0.25, 10.8, 11.3, 11.7], "RPBE": [0.06, 0.16, 11.8, 12.1, 12.4], "bonds_at_the_saddle": "Ru–C 2.84 Å", "log10_prefactor": 13.5}, {"step": "Ru(dmbd)* → Ru(CH3C(CH2)C(CH2)CH2)* + H*", "rev-vdW-DF2": [-0.6, 0.38, 10.0, 10.5, 10.9], "r²SCAN+rVV10": [-0.65, 0.41, 9.7, 10.3, 10.7], "optB88-vdW": [-0.56, 0.49, 8.9, 9.6, 10.1], "RPBE": [-0.5, 0.44, 9.4, 10.0, 10.5], "bonds_at_the_saddle": "C–H 1.57 Å", "log10_prefactor": 13.9}, {"step": "Ru(CH3C(CH2)C(CH2)CH2)* → Ru* + CH3C(CH2)C(CH2)CH2*", "rev-vdW-DF2": [0.2, 0.78, 5.5, 6.9, 7.9], "r²SCAN+rVV10": [0.2, 0.82, 5.1, 6.6, 7.6], "optB88-vdW": [0.23, 0.85, 4.8, 6.3, 7.4], "RPBE": [0.23, 0.9, 4.3, 5.9, 7.0], "bonds_at_the_saddle": "Ru–C 3.06 Å", "log10_prefactor": 13.8}, {"step": "CH3C(CH2)C(CH2)CH2* → CH3C(CH)C(CH2)CH2* + H*", "rev-vdW-DF2": [-0.15, 0.59, 7.8, 8.7, 9.3], "r²SCAN+rVV10": [-0.16, 0.67, 7.0, 8.0, 8.8], "optB88-vdW": [-0.08, 0.63, 7.3, 8.3, 9.0], "RPBE": [-0.06, 0.72, 6.4, 7.6, 8.4], "bonds_at_the_saddle": "C–H 1.62 Å", "log10_prefactor": 13.9}, {"step": "CH3C(CH)C(CH2)CH2* → CH3C(C)C(CH2)CH2* + H*", "rev-vdW-DF2": [-0.64, 0.16, 12.6, 12.8, 12.9], "r²SCAN+rVV10": [-0.74, 0.11, 13.0, 13.1, 13.1], "optB88-vdW": [-0.61, 0.23, 11.9, 12.2, 12.3], "RPBE": [-0.49, 0.33, 10.8, 11.3, 11.6], "bonds_at_the_saddle": "C–H 1.42 Å", "log10_prefactor": 14.2}, {"step": "CH3C(C)C(CH2)CH2* → CH3C(C)C(CH)CH2* + H*", "rev-vdW-DF2": [0.21, 1.02, 3.3, 5.0, 6.2], "r²SCAN+rVV10": [0.15, 1.09, 2.6, 4.4, 5.7], "optB88-vdW": [0.42, 1.1, 2.5, 4.4, 5.7], "RPBE": [0.33, 1.04, 3.1, 4.8, 6.1], "bonds_at_the_saddle": "C–H 1.64 Å", "log10_prefactor": 14.0}, {"step": "CH3C(C)C(CH)CH2* → CH3C(C)C(C)CH2* + H*", "rev-vdW-DF2": [-0.82, 0.01, 13.0, 13.1, 13.1], "r²SCAN+rVV10": [-0.87, 0.01, 13.0, 13.1, 13.1], "optB88-vdW": [-0.86, 0.01, 13.0, 13.1, 13.1], "RPBE": [-0.84, 0.01, 13.0, 13.1, 13.1], "bonds_at_the_saddle": "C–H 1.41 Å", "log10_prefactor": 13.1}, {"step": "CH3C(C)C(C)CH2* → CH2C(C)C(C)CH2* + H*", "rev-vdW-DF2": [-0.15, 0.79, 5.8, 7.1, 7.9], "r²SCAN+rVV10": [-0.23, 0.79, 5.7, 7.0, 7.8], "optB88-vdW": [-0.09, 0.86, 5.0, 6.4, 7.3], "RPBE": [0.11, 1.03, 3.3, 4.9, 6.1], "bonds_at_the_saddle": "C–H 1.55 Å", "log10_prefactor": 14.0}, {"step": "CH2C(C)C(C)CH2* → 2 CH2CC*", "rev-vdW-DF2": [-0.51, 0.89, 4.3, 5.9, 7.0], "r²SCAN+rVV10": [-0.59, 0.98, 3.3, 5.1, 6.4], "optB88-vdW": [-0.54, 0.87, 4.5, 6.1, 7.2], "RPBE": [-0.68, 0.81, 5.1, 6.6, 7.6], "bonds_at_the_saddle": "C–C 1.98 Å", "log10_prefactor": 13.7}, {"step": "CH2CC* → CHCC* + H*", "times": "2", "rev-vdW-DF2": [0.16, 0.85, 5.6, 7.0, 8.0], "r²SCAN+rVV10": [0.1, 0.86, 5.6, 7.0, 8.0], "optB88-vdW": [0.21, 0.94, 4.7, 6.3, 7.4], "RPBE": [0.24, 0.93, 4.9, 6.4, 7.5], "bonds_at_the_saddle": "C–H 1.56 Å", "log10_prefactor": 14.5}, {"step": "CHCC* → C2* + CH*", "times": "2", "rev-vdW-DF2": [-0.59, 1.07, 2.0, 3.9, 5.2], "r²SCAN+rVV10": [-0.72, 1.1, 1.6, 3.6, 5.0], "optB88-vdW": [-0.48, 1.13, 1.3, 3.3, 4.8], "RPBE": [-0.44, 1.18, 0.7, 2.9, 4.4], "bonds_at_the_saddle": "C–C 2.01 Å", "log10_prefactor": 13.3}, {"step": "CO* → CO(g)", "times": "3", "values": "as above"}, {"step": "CH* → C* + H*", "times": "2", "rev-vdW-DF2": [-0.01, 0.87, 5.1, 6.5, 7.5], "r²SCAN+rVV10": [-0.07, 0.88, 5.0, 6.5, 7.5], "optB88-vdW": [0.03, 0.93, 4.4, 6.0, 7.1], "RPBE": [0.01, 0.92, 4.6, 6.1, 7.2], "bonds_at_the_saddle": "C–H 1.57 Å", "log10_prefactor": 14.2}, {"step": "2 C* → C2*", "rev-vdW-DF2": [-0.15, 1.61, -4.4, -1.4, 0.7], "r²SCAN+rVV10": [-0.09, 1.7, -5.4, -2.3, 0.0], "optB88-vdW": [-0.25, 1.46, -2.9, -0.1, 1.8], "RPBE": [-0.17, 1.54, -3.7, -0.8, 1.2], "bonds_at_the_saddle": "C–C 2.25 Å", "log10_prefactor": 12.7}, {"step": "2 H* → H2*, with no saddle by assumption", "times": "5", "note": "Many starts of H2* fell apart as they relaxed on the learned potential PET-MAD, so the simulation lets it split and rejoin with no saddle, beside any path that has one. DFT didn't test that.", "reaction_energy_eV": {"rev-vdW-DF2": 0.68, "r²SCAN+rVV10": 0.75, "optB88-vdW": 0.67, "RPBE": 0.64}}, {"step": "H2* → H2(g)", "times": "5", "rev-vdW-DF2": [0.61, 0.61, 7.9, 9.0, 9.7], "r²SCAN+rVV10": [0.76, 0.76, 6.3, 7.6, 8.5], "optB88-vdW": [0.55, 0.55, 8.5, 9.5, 10.1], "RPBE": [0.41, 0.41, 10.0, 10.7, 11.1], "log10_prefactor": 14.3}, {"step": "Ru* → Ru(s)", "values": "as above"}]}, "by_thermodynamics": {"about": "Each reactant's most favourable overall reaction by itself or with the film, whatever its rate, among the calculated solids and this network's gases, by rev-vdW-DF2's free energy at 300 °C.", "Ru(dmbd)(CO)3": {"reaction": "Ru(dmbd)(CO)3(g) → Ru(s) + 5 C(s) + 3/2 CO2(g) + 5/2 CH4(g)", "electronic energy, and free energy at 200, 300 and 400 °C with each gas at 1 bar, in eV": {"rev-vdW-DF2": [-3.3, -4.96, -5.27, -5.58], "r²SCAN+rVV10": [-3.36, -5.02, -5.33, -5.63], "optB88-vdW": [-3.24, -4.9, -5.21, -5.51], "RPBE": [-2.76, -4.42, -4.73, -5.03]}, "agreement": "The functionals agree on the sign at 300 °C, where they differ by up to 0.60 eV, or 12% of its mean size."}, "CH3OH": {"reaction": "CH3OH(g) → 1/4 CO2(g) + 3/4 CH4(g) + 1/2 H2O(g)", "electronic energy, and free energy at 200, 300 and 400 °C with each gas at 1 bar, in eV": {"rev-vdW-DF2": [-0.68, -0.99, -1.04, -1.09], "r²SCAN+rVV10": [-0.7, -1.01, -1.06, -1.11], "optB88-vdW": [-0.68, -0.99, -1.04, -1.1], "RPBE": [-0.78, -1.09, -1.15, -1.2]}, "agreement": "The functionals agree on the sign at 300 °C, where they differ by up to 0.11 eV, or 10% of its mean size."}}, "decomposition_in_the_gas": {"method": "Single points in Gaussian bases in our DFT code, on PBE0-D3(BJ) structures, for the single steps that a search with the learned potential OrbMol-v2 found likeliest. Saddles have transition-state theory's rates, and bonds that break without one a ceiling, from rejoining at every collision. The rates are for 10 Pa of the vapour in 100 Pa of N2, and are forward ones alone, so less is lost where the products rejoin. Surfaces, chains and routes of several steps aren't counted, and can be far faster. Against 5 measured rates of silanes' and aluminium alkyls' eliminations at high pressure, the rates were off by a mean factor of 18.1 in ωB97M-V, 19.8 in PBE0-D3(BJ) and 86.0 in r²SCAN-D4. As free-energy barriers, in ωB97M-V, 8 differences between them of over 0.2 eV (0.68 on average) were 29% off, and 100% had the right sign. So ωB97M-V missed our pass mark (tenfold, with differences under 50% off and 85% right in sign). No transition metal's rate was checked, nor the slowing at low pressure. These rates aren't in the simulation.", "Ru(dmbd)(CO)3": {"fastest_at_400_°C": "Ru(dmbd)(CO)3 → Ru(dmbd)(CO)2 + CO", "log10 of a ceiling on the calculated channels' forward rate per second at 200, 300 and 400 °C": {"ωB97M-V": [0.7, 3.8, 5.8], "PBE0-D3(BJ)": [-1.4, 2.1, 4.5], "r²SCAN-D4": [-1.9, 1.7, 4.2], "ωB97M(2)": [-1.0, 2.4, 4.8], "CCSD(T)": [0.2, 3.4, 5.5]}}, "CH3OH": {"fastest_at_400_°C": "CH3OH → CH3 + OH", "log10 of a ceiling on the calculated channels' forward rate per second at 200, 300 and 400 °C": {"ωB97M-V": [-27.2, -20.1, -15.0], "PBE0-D3(BJ)": [-26.3, -19.3, -14.4], "r²SCAN-D4": [-24.5, -17.9, -13.2], "ωB97M(2)": [-27.5, -20.3, -15.2], "CCSD(T)": [-26.8, -19.7, -14.8]}}}}, "simulated_growth": {"about": "Simulated every 25 °C. Growth is the metal's atoms a nm² in the last cycle, and counts from 0.15. It's unlimited, as in chemical vapour deposition, if it's over 30 or if a dose of the precursor by itself still deposits over a quarter as much after 200 to 1,900 s of it, on the shared steps, which lack any traps or routes that this cycle's add. That deposit may then still be changing, by tenfold or more. What one reactant deposits otherwise is named at about that share, and etching is a net loss of the metal. Such rates assume an endless supply of gas. Self-limited growth needn't be saturated, since the cycle may clear the residues that stop a reactant by itself. A window is where growth is self-limited, the metal's share of the deposit is within 9 at.% of the film's, the precursor doesn't go on depositing with its residues, and no foreign solid is named. One is named only if it's favoured at the end of every dose (in unlimited growth, of the precursor's), among the elements and the incomplete set of compounds, nearly all binary, that were calculated. The face also has to hold over one atom a nm² of each of its foreign elements, even if only in whole ligands, so a solid may be favoured within a window too. Of several, the one that gains most for each of its atoms is named, though another may be more stable. All four functionals put every checked deposition from a halide, a carbonyl or RuO4 too far uphill, by about half of its enthalpy's mean size, so a lack of growth, or etching, may be false even where they agree.", "doubt": "In the model all sites are alike, and each fragment and top has the best place that was found, so on this face every site can act as the step's edge, and the terraces have no paths of their own. As the precursor lands, a ligand already lets go of much of its hold on the metal, so its binding includes that, and its first barriers aren't those of the whole molecule. Whether a search finds such a form is partly chance, and can make similar precursors' binding differ by over 2 eV. The precursor's carbon has no sink in the model's main runs, so any that stays shuts the face, and limits the growth by assumption. A lack of deposition by the precursor alone, or a window's upper end, is therefore no sign that it's stable. In the other limit, if its carbon can also become graphite with no barrier, which may be too easy, the precursor alone first goes on depositing at 200 °C in rev-vdW-DF2. Only bare C atoms and chains become graphite, so any other fragments can jam the face, and delay that by over 100 K.", "rev-vdW-DF2": {"outcomes": {"50 to 650 °C": "no growth of Ru, with solid C favoured"}, "°C": [100, 150, 200, 250, 300, 350, 400], "Ru in a cycle": [0, 0, 0, 0, 0, 0, 0], "Ru from the precursor alone, with no sink for its carbon": [0, 0, 0, 0, 0, 0, 0], "Ru from the precursor alone, if its residues can form solids, and its carbon graphite, with no barrier": [0, 0, 1.8, 4.0, 19, 190, 1700], "C left in broken ligands by its first dose": [18, 18, 18, 18, 18, 18, 18], "at_400_°C_where_the_cycles_give_no_growth": {"left_on_each_nm2": {"C2*": 8.9}, "most_limiting_step": "The face is still slowly filling with C, of which the doses remove less than they bring."}}, "r²SCAN+rVV10": {"outcomes": {"50 to 650 °C": "no growth of Ru, with solid C favoured"}, "°C": [100, 150, 200, 250, 300, 350, 400], "Ru in a cycle": [0, 0, 0, 0, 0, 0, 0], "Ru from the precursor alone, with no sink for its carbon": [0, 0, 0, 0, 0, 0, 0], "Ru from the precursor alone, if its residues can form solids, and its carbon graphite, with no barrier": [0, 0, 0.012, 4.7, 7.0, 30, 240], "C left in broken ligands by its first dose": [9.9, 18, 18, 18, 18, 18, 18], "at_400_°C_where_the_cycles_give_no_growth": {"left_on_each_nm2": {"C2*": 9.2, "O*": 0.58}, "most_limiting_step": "C* + O* → CO*, in the dose and purge of CH3OH. Its barrier on the bare face is 1.34 eV. Made ten times faster both ways, it raises the growth a few cycles later from 8.5e-06 to 1.7e-05, the most of 5 tried that pile up no residue. Over the last 20 of 200 more cycles the mean growth is 8.8e-05 with that haste, and 6.5e-06 without."}}, "optB88-vdW": {"outcomes": {"50 to 650 °C": "no growth of Ru, with solid C favoured"}, "°C": [100, 150, 200, 250, 300, 350, 400], "Ru in a cycle": [0, 0, 0, 0, 0, 0, 0], "Ru from the precursor alone, with no sink for its carbon": [0, 0, 0, 0, 0, 0, 0], "Ru from the precursor alone, if its residues can form solids, and its carbon graphite, with no barrier": [0, 0, 2.0, 4.2, 17, 170, 1500], "C left in broken ligands by its first dose": [11, 18, 17, 17, 18, 18, 18], "at_400_°C_where_the_cycles_give_no_growth": {"left_on_each_nm2": {"C2*": 8.9}, "most_limiting_step": "The face is still slowly filling with C, of which the doses remove less than they bring."}}, "RPBE": {"outcomes": {"50 to 650 °C": "no growth of Ru, with solid C favoured"}, "°C": [100, 150, 200, 250, 300, 350, 400], "Ru in a cycle": [0, 0, 0, 0, 0, 0, 0], "Ru from the precursor alone, with no sink for its carbon": [0, 0, 0, 0, 0, 0, 0], "Ru from the precursor alone, if its residues can form solids, and its carbon graphite, with no barrier": [0, 0, 3.1, 7.4, 66, 980, 3900], "earlier_cycles_that_did_grow_where_the_last_doesn't,_if_ten_or_more": {"50 °C": 46}, "C left in broken ligands by its first dose": [14, 17, 17, 17, 17, 16, 13], "at_400_°C_where_the_cycles_give_no_growth": {"left_on_each_nm2": {"C2*": 6.2, "Ru*": 0.073}, "most_limiting_step": "The face is still slowly filling with C, of which the doses remove less than they bring."}}, "rev-vdW-DF2, if every adsorbate crowds every other": {"50 to 650 °C": "no growth of Ru, with solid C favoured"}}, "one_simulated_cycle": {"about": "Cycle 100 of rev-vdW-DF2's simulation at 400 °C, on each nm². Only the largest amounts are given.", "doses": [{"dose": "Ru(dmbd)(CO)3", "gases_given_off_less_taken_up": {"CO(g)": 0.0054}, "left_after_its_purge": {"C2*": 8.9}}, {"dose": "CH3OH", "gases_given_off_less_taken_up": {"H2(g)": 1.8, "CH3OH(g)": -1.7, "HCHO(g)": 1.6, "CO(g)": 0.087}, "left_after_its_purge": {"C2*": 8.9}}]}, "simulated_window_up_to_400_°C": {"rev-vdW-DF2": "none", "r²SCAN+rVV10": "none", "optB88-vdW": "none", "RPBE": "none", "agreement": "No functional has one.", "rev-vdW-DF2, if every adsorbate crowds every other": "none"}}